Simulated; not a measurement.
{"formula": "TlPdTeO6", "space_group": "P-31c", "property": "band gap", "method": {"name": "HSE06, without phonons or spin–orbit coupling, but for the values that name the coupling", "program": "dft", "known_error": "In our tests HSE06 closed several narrow gaps, of up to 0.3 eV, and an optical one of 0.75 eV. A zero can also be false where the real crystal has a lower symmetry."}, "notes": ["The calculation keeps the crystal's symmetry, so it could miss a gap that needs orbitals or charges to order, or atoms to pair."], "structure": {"cell": {"a": 5.243, "c": 9.914}, "sites": [["Tl", "2b", 0, 0, 0], ["Pd", "2c", "1/3", "2/3", 0.25], ["Te", "2d", "2/3", "1/3", 0.25], ["O", "12i", 0.0103, 0.3712, 0.6408]], "relaxed_in": "r²SCAN", "starting_structure": "a calculated one from the Alexandria database"}, "values": {"band_gap_eV": 0.0, "band_gap_with_spin_orbit_eV": 0.0}, "ground_state": {"method": "r²SCAN", "program": "dft", "energy_above_hull_meV_per_atom": 36, "band_gap_eV": 0.0, "band_gap_with_spin_orbit_eV": 0.0, "magnetic_order": "none"}, "notes_on_the_results": {"notes": ["When HSE06 is made self-consistent with spin–orbit coupling, there is still no gap."]}, "run_times": {"this_property": ["HSE06 single point with band energies (18 atoms, 75 k-points, bands at 9 k-points): 88 s on 16 vCPUs (Intel Xeon).", "HSE06 single point (18 atoms, 75 k-points): 29 s on 16 vCPUs (Intel Xeon).", "r²SCAN+SOC single point with band energies (18 atoms, 150 k-points, with a search for the band edges over many further k-points): 35 s on 16 vCPUs (AMD EPYC).", "HSE06+SOC single point with band energies (18 atoms, 75 k-points, bands at 4 k-points): 5.6 min on 32 vCPUs (Intel Xeon).", "Together these used 3.6 vCPU-hours."]}}